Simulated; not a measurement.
{"formula": "BaMn2V2O8", "space_group": "I4_1/acd", "property": "Bader charges", "method": {"name": "r²SCAN+U (U = 1.7 eV on Mn and 1 eV on V), with Bader's analysis of the density", "program": "our DFT code", "known_error": "In our tests on over 100 crystals, our DFT code's and VASP's mean charges of an element differed by 0.01 e in the median, and by about 0.3 e at most, in perchlorates, where our DFT code's match a calculation with all the electrons."}, "notes": ["Sites are numbered by element in the order of the structure's list, and are given only where an element's atoms differ by 0.05 e or more.", "A Bader charge is not an oxidation state: in a salt it's usually smaller, and in an alloy it also counts how the atoms share the space.", "Our own script averages the atoms' charges, and gives any maximum of the density on a bond between two like atoms of a non-metal or metalloid to those atoms.", "The remaining notes are on the crystal's structure and ground state.", "In our tests on oxides of divalent Mn or Ni, the gap in r²SCAN with a U was mostly too narrow, by up to 1.8 eV.", "r²SCAN+U can choose the wrong magnetic order, or give one to a crystal that really has none."], "values": {"mean_charges_e": {"Ba": 1.65, "Mn": 1.6, "V": 2.25, "O": -1.17}, "charges_of_unlike_sites_e": {"O1": -1.14, "O2": -1.21}, "mean_basin_volumes_Å3": {"Ba": 23.5, "Mn": 9.4, "V": 7.5, "O": 14.3}}, "structure": {"origin_choice": 2, "cell": {"a": 12.613, "c": 8.651}, "sites": [["Ba", "8a", 0, 0.25, 0.375], ["Mn", "16f", 0.1688, 0.4188, 0.125], ["V", "16e", 0.0788, 0, 0.25], ["O", "32g", 0.0015, 0.0879, 0.657], ["O", "32g", 0.1554, 0.0722, 0.3796]], "relaxed_in": "r²SCAN+U (U = 1.7 eV on Mn and 1 eV on V)", "starting_structure": "a measured one from the Crystallography Open Database"}, "ground_state": {"method": "r²SCAN+U", "program": "our DFT code", "energy_above_hull_meV_per_atom": 0, "magnetic_order": "antiferromagnetic"}, "run_times": {"this_property": ["Our DFT code, r²SCAN+U single point with Bader charges (52 atoms, 81 k-points, spin-polarised): 2.4 min on 16 vCPUs (AMD EPYC)."]}}